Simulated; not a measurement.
{"formula": "Sc2Cr4Si5", "space_group": "Ibam", "property": "magnetic moments under pressure", "method": {"name": "r²SCAN, from cells of slightly less and more volume with the shape and atoms relaxed, at 0 K", "program": "dft", "known_error": "In our tests of r²SCAN on three strongly magnetic metals, the net moment's fall with pressure was within 12% of the measured one in two of them, but three times too small in YFe₂, and in 29 crystals whose d ln m/d ln V was 1 or more, another meta-GGA found no magnetic order in half, and typically differed by a factor of two in the rest."}, "notes": ["r²SCAN can give V, Cr or Mn moments that are too large, or that the real metal lacks, and may then make it far too soft. In one test, on ten metals in which a third or more of the atoms were of those elements and had at least 1 μB, three bulk moduli were 24 to 43% below the measured ones, and the rest within 18%.", "The remaining notes are on the crystal's structure and ground state.", "r²SCAN puts the magnetic metals Cr, Fe and Co too low in energy beside many of their compounds, so one that has been made can seem unstable, most of all where that element is among its competing phases.", "r²SCAN can give a metal moments that are too large, or that the real one lacks, and can choose the wrong order."], "caution": "The crystal's structure or ground state is in some doubt; see the notes after the results.", "structure": {"cell": {"a": 7.591, "b": 16.163, "c": 4.931}, "sites": [["Sc", "8j", 0.12, 0.1417, 0], ["Cr", "8g", 0, 0.309, 0.25], ["Cr", "8j", 0.2448, 0.4382, 0], ["Si", "4a", 0, 0, 0.25], ["Si", "8j", 0.0773, 0.5632, 0], ["Si", "8j", 0.2043, 0.7905, 0]], "relaxed_in": "r²SCAN", "starting_structure": "a calculated one from the Materials Project"}, "values": {"log_moment_slope_with_log_volume": 5.52, "hydrostatic_bulk_modulus_GPa": 106}, "ground_state": {"method": "r²SCAN", "program": "dft", "energy_above_hull_meV_per_atom": 3, "magnetic_order": "antiferromagnetic"}, "notes_on_the_results": {"notes": ["With 2% less and more volume (steps of 0.02 in ln V), and the shape and atoms relaxed, in the same magnetic order, the pressure changes by +2.32 and −1.92 GPa, which is a bulk modulus of 106 GPa. Each 1% of volume changes a by 0.32%, b by 0.28% and c by 0.40%.", "The integral of the spin density's size, which is 0.73 μB per atom, changes by −10.73% when squeezed and by +11.36% when stretched, so d ln m/d ln V is 5.52.", "The remaining notes are on the crystal's structure and ground state.", "In its magnetic order, a distortion shifts atoms by up to 0.01 Å, which is averaged out in the structure that is given."]}, "run_times": {"this_property": ["r²SCAN relaxation in a fixed cell, 6 runs (22 atoms, 320 k-points, spin-polarised): from 2.7 min (2 steps) to 5.9 min (4 steps) on 16 vCPUs (AMD EPYC), summing to 26 min."]}}